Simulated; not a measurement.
{"formula": "BaSnTeO6", "space_group": "P312", "property": "lattice thermal conductivity", "of": {"temperature_K": 300}, "method": {"name": "the phonons' Boltzmann equation with three-phonon, four-phonon and isotope scattering, and wave-like tunnelling between branches, on forces from r²SCAN", "program": "The DFT code, phono3py 4.13 and FourPhonon 1.3, with our own scripts for the force constants", "known_error": "In our test of r²SCAN near 300 K on 44 crystals that are bonded in three dimensions, it lay typically 13% above single crystals' measured values and 50% above polycrystals', and one in ten was off by a factor of 2."}, "notes": ["The crystal is taken as perfectly ordered, and any mixing of its elements on one kind of site, as in a solid solution, would usually lower the conductivity, and greatly if their masses differ widely.", "The conductivity is a mean over directions, for the perfect lattice as it is at 0 K, whether or not that survives to this temperature.", "The force constants were fitted to the forces in 158 randomly displaced supercells, with Born charges found by perturbation theory with r²SCAN.", "The strongest bonds set the cubic forces' share, which says little of a loosely held atom.", "The carriers' medians are weighted by the heat that each mode carries, and that of the free path needn't be the product of the other two. These medians follow whichever modes still carry the heat, so more scattering can raise them.", "The carriers' speed along a direction is only its part that way, and the figures that name no direction are of the mean.", "Branches are counted from the lowest at each wavevector.", "The phonons' mesh has 1,089 wavevectors, and a listed mode's share of the heat is that of all its equivalent wavevectors together. The modes nearest Γ also stand for the longer waves that the mesh misses, so their shares, and those of the lowest frequencies, depend on the mesh.", "Tunnelling between branches is in the conductivity, and is left out of the shares of the heat and of the medians.", "The grains' walls are taken to scatter every phonon. The values by axis within one grain have the bulk crystal's tunnelling.", "Wavevectors q are in the reciprocal axes of the conventional cell.", "The values leave out spin–orbit coupling.", "The remaining notes are on the crystal's structure and ground state.", "The gap in r²SCAN is typically 20 to 30% too narrow, by our tests."], "values": {"conductivity_W_per_m_K": 6.7, "conductivity_by_axis_W_per_m_K": {"a": 8.0, "b": 8.0, "c": 4.0}, "isotopically_pure_conductivity_W_per_m_K": 6.8, "conductivity_in_100_nm_grains_W_per_m_K": 4.7, "conductivity_by_axis_within_one_100_nm_grain_W_per_m_K": {"a": 5.8, "b": 5.8, "c": 2.6}, "frequency_below_which_heat_is_carried_in_100_nm_grains_cm-1": {"50%": 74, "90%": 245}, "percent_of_heat_by_the_lowest_three_branches_in_100_nm_grains": 63, "lattice_thermal_diffusivity_mm2_per_s": 3.4, "isochoric_heat_capacity_MJ_per_m3_K": 1.96, "heat_carriers": {"median_free_path_nm": 29, "median_speed_km_per_s": 2.5, "median_lifetime_ps": 13, "percent_of_heat_capacity_that_carries_half_the_heat": 2.7}, "heat_carriers_along_the_best_direction": {"median_speed_km_per_s": 2.0, "median_lifetime_ps": 13, "percent_of_heat_capacity_that_carries_half_the_heat": 1.7}, "heat_carriers_along_the_worst_direction": {"median_speed_km_per_s": 1.6, "median_lifetime_ps": 15, "percent_of_heat_capacity_that_carries_half_the_heat": 0.73}, "frequency_below_which_heat_is_carried_cm-1": {"50%": 62, "90%": 180}, "percent_of_heat_by_frequency_cm-1": {"0 to 50": 35, "50 to 100": 42, "100 to 150": 9, "150 to 200": 4, "200 to 250": 3, "250 to 300": 4, "over 300": 3}, "percent_of_heat_by_branch": {"1": 20, "2": 23, "3": 30, "4": 4, "5": 2, "6": 4, "7 to 27": 17}, "modes_that_carry_the_most_heat": [{"branch": 3, "at": "q = (1/11, 0, 0)", "equivalent_wavevectors": 6, "frequency_cm-1": 39, "speed_km_per_s": 5.8, "lifetime_ps": 52, "percent_of_heat": 7.6}, {"branch": 2, "at": "q = (1/11, 0, 1/9)", "equivalent_wavevectors": 12, "frequency_cm-1": 26, "speed_km_per_s": 2.7, "lifetime_ps": 63, "percent_of_heat": 3.5}, {"branch": 3, "at": "q = (1/11, 0, 1/9)", "equivalent_wavevectors": 12, "frequency_cm-1": 46, "speed_km_per_s": 5.2, "lifetime_ps": 14, "percent_of_heat": 2.8}, {"branch": 3, "at": "q = (0, 0, 1/9)", "equivalent_wavevectors": 2, "frequency_cm-1": 28, "speed_km_per_s": 4.2, "lifetime_ps": 92, "percent_of_heat": 2.5}, {"branch": 1, "at": "q = (1/11, 0, 1/9)", "equivalent_wavevectors": 12, "frequency_cm-1": 24, "speed_km_per_s": 3.2, "lifetime_ps": 27, "percent_of_heat": 2.1}, {"branch": 3, "at": "q = (1/11, 1/11, 0)", "equivalent_wavevectors": 6, "frequency_cm-1": 66, "speed_km_per_s": 5.1, "lifetime_ps": 20, "percent_of_heat": 1.7}, {"branch": 3, "at": "q = (2/11, 0, 1/9)", "equivalent_wavevectors": 12, "frequency_cm-1": 76, "speed_km_per_s": 4.0, "lifetime_ps": 13, "percent_of_heat": 1.2}, {"branch": 2, "at": "q = (1/11, 1/11, 0)", "equivalent_wavevectors": 6, "frequency_cm-1": 34, "speed_km_per_s": 3.0, "lifetime_ps": 42, "percent_of_heat": 1.2}], "heat_capacity_weighted_anharmonic_linewidth_percent_of_frequency": 1.0, "cubic_forces_at_classical_thermal_displacements_percent_of_harmonic": 14, "four_phonon_percent_of_heat_carrying_phonons_scattering": 7, "tunnelling_percent_of_conductivity": 2}, "structure": {"cell": {"a": 5.352, "c": 5.778}, "sites": [["Ba", "1a", 0, 0, 0], ["Sn", "1d", "1/3", "2/3", 0.5], ["Te", "1f", "2/3", "1/3", 0.5], ["O", "6l", 0.3922, 0.0184, 0.6927]], "relaxed_in": "r²SCAN", "starting_structure": "a calculated one, made by putting other elements into a structure from the Materials Project or the Crystallography Open Database and relaxing it with the learned potential PET-OMat"}, "ground_state": {"method": "r²SCAN", "program": "dft", "energy_above_hull_meV_per_atom": 0, "magnetic_order": "none"}, "notes_on_the_results": {"notes": ["The conductivity would be 7% higher without four-phonon scattering, and unchanged in the relaxation-time approximation.", "Our own correction for the longest sound waves, which phono3py's mesh samples poorly, gives 9% of the conductivity.", "Tunnelling isn't calculated again for the mean values without four-phonon scattering, with one isotope of each element and in grains, but is held at 0.14 W/(m K).", "By the fitted force constants, the lowest optical mode at Γ is 93 cm⁻¹, moving the atoms mostly perpendicular to c, with 71% of its kinetic energy on Ba and 10% on Te; and the lowest mode of the waves that double the cell, at L, is 40 cm⁻¹, moving the atoms mostly perpendicular to c, with 50% of its kinetic energy on Ba, 17% on Sn, 17% on O and 15% on Te.", "A separate calculation of its harmonic spectrum, by frozen waves, found no imaginary mode at its own wavevectors."]}, "run_times": {"this_property": ["Drawing of randomly displaced supercells: 1 s on 4 vCPUs (Intel Xeon).", "r²SCAN single point, 146 runs: from 12 s (27 atoms, 2×2×2 k-mesh) to 27 s (36 atoms, 12 k-points) on 4 vCPUs (AMD EPYC), summing to 46 min.", "r²SCAN single point, 16 runs (45 atoms): from 7 s to 13 s (both of those: 9 k-points) on 16 vCPUs (AMD EPYC), summing to 2.8 min.", "r²SCAN DFPT permittivity and Born charges with their ground state (9 atoms, 81 k-points, further k-points of its own for the field's response): 22 s on 4 vCPUs (AMD EPYC).", "phono3py and FourPhonon, phonon Boltzmann transport with three-phonon scattering and randomly sampled four-phonon processes, after a fit of force constants to given forces (9 atoms, 1,089 three-phonon q-points): 3.8 min on 16 vCPUs (Intel Xeon).", "Together these used 4.8 vCPU-hours."]}}